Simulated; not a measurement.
{"formula": "Cs2Rb2ZnAs2", "space_group": "R-3m", "property": "lattice thermal conductivity", "of": {"temperature_K": 600}, "method": {"name": "the phonons' Boltzmann equation with three-phonon, four-phonon and isotope scattering, and wave-like tunnelling between branches, on forces from r²SCAN+rVV10", "program": "The DFT code, phono3py 4.13 and FourPhonon 1.3, with our own scripts for the force constants", "known_error": "In our tests near 300 K, some in PBEsol, crystals that were too anharmonic for this method or had imaginary modes came out at 0.3 to 4 times the measured value."}, "notes": ["The crystal is taken as perfectly ordered, and any mixing of its elements on one kind of site, as in a solid solution, would usually lower the conductivity, and greatly if their masses differ widely.", "Wavevectors q are in the reciprocal axes of the conventional cell."], "caution": "Some of these results are doubtful; see the notes after them.", "values": {"conductivity_W_per_m_K": null}, "structure": {"cell": {"a": 5.998, "c": 28.528}, "sites": [["Cs", "6c", 0, 0, 0.207], ["Rb", "6c", 0, 0, 0.3761], ["Zn", "3a", 0, 0, 0], ["As", "6c", 0, 0, 0.08]], "relaxed_in": "r²SCAN+rVV10", "starting_structure": "a calculated one from the Open Quantum Materials Database"}, "ground_state": {"method": "r²SCAN+rVV10", "program": "dft", "energy_above_hull_meV_per_atom": 2, "magnetic_order": "none"}, "notes_on_the_results": {"notes": ["The conductivity isn't settled, since in displacements as large as thermal motion's at 600 K the cubic forces are 39.8% of the harmonic ones, and we trust force constants of the lattice at rest only up to 30%. The fitted force constants give no imaginary phonon.", "Its phonons' widths are on average 11.1% of their frequencies, where we trust this perturbation theory only up to 8%. Without four-phonon scattering, whose calculated rates are unsure once they are so high, the mean width would be 6.7%. The solution itself came to 0.38 W/(m K), as a mean over directions. That and the figures below may be far off, and count as no values. In our tests, crystals that were too anharmonic mostly came out at 0.4 to 0.9 times their measured conductivities, but CuI at 4 times. The force constants were fitted to the forces in 114 randomly displaced supercells, with Born charges found by perturbation theory with r²SCAN.", "By direction, the solution came to 0.40 W/(m K) in the plane of a and b, and 0.34 along c.", "The heat capacity is 0.97 MJ/(m³ K). In displacements as large as classical thermal motion's, the cubic forces are 40% of the harmonic ones. The strongest bonds set that figure, which says little of a loosely held atom. Over all the modes, most of which carry little heat, the phonons' widths are on average 11.1% of their frequencies, and would be 6.7% without four-phonon scattering. Four-phonon collisions make 22% of the scattering of those that carry the heat.", "Half of the heat is carried by phonons below 22 cm⁻¹, and nine tenths below 57, in a spectrum that reaches 343 and whose widest gap runs from 213 to 328. Half is carried by free paths of over 5.4 nm, in modes that hold 1.5% of the heat capacity. Half is carried by phonons that are faster than 1.3 km/s, and half by those that live longer than 3.6 ps. These medians follow whichever modes still carry the heat, so more scattering can raise them.", "By frequency, in steps of 10 cm⁻¹ from zero, the shares of the heat are 11, 34, 20, 14, 8, 5, 3 and 3%, with 3% above 80. By branch, counted from the lowest at each wavevector, the first 6 carry 22, 25, 21, 8, 6 and 3%, and the other 15 together 14%.", "These are the 8 modes with the largest shares of the heat on this mesh of 1,521 wavevectors, each with its number of equivalent wavevectors, its frequency, speed and lifetime, and their joint share: branch 3 at q = (1/13, 0, 0), ×6, 13 cm⁻¹, 2.5 km/s, 23 ps, 5.5%; branch 2 at q = (1/13, 0, 0), ×6, 7 cm⁻¹, 1.4 km/s, 53 ps, 3.7%; branch 3 at q = (0, 1/13, 1/3), ×6, 15 cm⁻¹, 2.4 km/s, 12 ps, 2.1%; branch 2 at q = (1/13, 1/13, 1/3), ×12, 13 cm⁻¹, 1.9 km/s, 11 ps, 2.1%; branch 1 at q = (1/13, 0, 1/3), ×6, 8 cm⁻¹, 1.2 km/s, 38 ps, 1.8%; branch 3 at q = (0, 0, 1/3), ×2, 12 cm⁻¹, 3.0 km/s, 18 ps, 1.7%; branch 3 at q = (1/13, 0, 1/3), ×6, 15 cm⁻¹, 2.4 km/s, 9.4 ps, 1.7%; branch 2 at q = (1/13, 0, 1/3), ×6, 10 cm⁻¹, 1.6 km/s, 19 ps, 1.6%. The modes nearest Γ also stand for the longer waves that the mesh misses, so their shares, and those of the lowest frequencies, depend on the mesh. The four-phonon rates are sampled at random, so the lifetime and share of a mode that is scattered mostly that way can be far off.", "It would be 39% higher without four-phonon scattering, the same with one isotope of each element, and 2% lower by relaxation times, which treat every collision as resisting the flow. Tunnelling between modes gives 27% of it, or 0.10 W/(m K), which is left out of the shares of the heat above. Our own correction for the longest sound waves, which phono3py's mesh samples poorly, gives 8% of the conductivity. In grains of 100 nm, whose walls scatter every phonon, it is 0.34 W/(m K), or 89% as much. That includes 0.10 W/(m K) of tunnelling, which was calculated again with the walls' scattering added to the modes' widths. Of the heat in those grains, tunnelling aside, half is carried below 25 cm⁻¹ and nine tenths below 60, and the lowest three branches carry 65%. With tunnelling, the conductivity within such a grain is 0.36 W/(m K) along a, 0.36 along b and 0.31 along c. Tunnelling isn't calculated again for the mean values without four-phonon scattering and with one isotope of each element, but is held at 0.10 W/(m K).", "By the fitted force constants, the lowest optical mode at Γ is 27 cm⁻¹, moving the atoms mostly perpendicular to c, with 44% of its kinetic energy on Cs, 37% on As and 18% on Rb; and the lowest mode of the waves that double the cell, at q = (0, 0, 3/2), is 14 cm⁻¹, moving the atoms mostly perpendicular to c, with 55% of its kinetic energy on Cs, 31% on As and 14% on Rb. Under 40 cm⁻¹ the fit can be off by tens of cm⁻¹, and can hide a weak instability. A mode can be low because its atoms are heavy, so these shares needn't show which atom is held most loosely.", "At 600 K its phonons are strongly damped. Heat then also shifts their frequencies, which is left out, and can change the value by a third or more.", "A separate calculation of its harmonic spectrum, by frozen waves, found no imaginary mode at its own wavevectors.", "The remaining notes are on the crystal's structure and ground state.", "At its size, the gap in r²SCAN+rVV10 is typically 20 to 40% too narrow, by our tests, and can be under half the real one."]}, "run_times": {"this_property": ["Drawing of randomly displaced supercells: 1 s on 4 vCPUs (AMD EPYC).", "r²SCAN+rVV10 single point, 92 runs: from 5 s to 28 s (both of those: 28 atoms, 2×2×2 k-mesh) on 16 vCPUs, summing to 20 min.", "r²SCAN+rVV10 single point, 26 runs: from 22 s (21 atoms, 2×2×2 k-mesh) to 45 s (21 atoms, 9 k-points) on 4 vCPUs (Intel Xeon), summing to 13 min.", "r²SCAN DFPT permittivity and Born charges with their ground state (7 atoms, 108 k-points, further k-points of its own for the field's response): 30 s on 16 vCPUs (Intel Xeon).", "phono3py and FourPhonon, phonon Boltzmann transport with three-phonon scattering and randomly sampled four-phonon processes, after a fit of force constants to given forces (7 atoms, 1,521 three-phonon q-points): 3.4 min on 16 vCPUs (AMD EPYC).", "Together these used 7.4 vCPU-hours."]}}